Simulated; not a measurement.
{"formula": "Cs2SbI5", "space_group": "I4mm", "property": "Mössbauer parameters", "of": {"nucleus": "121Sb"}, "method": {"name": "r²SCAN+rVV10", "program": "dft", "known_error": "In our tests its isomer shifts missed 16 measured ones by 0.5 mm/s on average, and its quadrupole couplings missed 83 measured ones of various elements, three of them Sb's, by 10% in the median."}, "notes": ["The parameters are for atoms at rest. Velocities are for the γ ray of 37.13 keV. The coupling is eQVzz, for the ground level's tabulated quadrupole moment Q of −543 mb (Stone, IAEA, INDC(NDS)-0833, 2021).", "The isomer shift is against InSb, from the density at the nucleus by a straight line that is fitted to the measured shifts of 16 sites. In our tests that line put InSb itself at +0.47 mm/s, and not at zero. How well it ranks similar crystals hasn't been tested.", "Spin–orbit coupling is left out, which can move the gradients at and beside Sb and I. In our tests it moved some heavy elements' by next to nothing, and Bi's in Bi₂Se₃ by over half.", "The remaining notes are on the crystal's structure and ground state.", "The gap of a halide in r²SCAN+rVV10 is typically 25 to 35% too narrow, by our tests.", "With spin–orbit coupling a gap in r²SCAN+rVV10 is usually too narrow, so it needn't be nearer the real one than the gap without."], "structure": {"cell": {"a": 8.641, "c": 10.438}, "sites": [["Cs", "4b", 0, 0.5, 0], ["Sb", "2a", 0, 0, 0.2492], ["I", "2a", 0, 0, 0.9869], ["I", "8c", 0.2474, 0.2474, 0.2494]], "relaxed_in": "r²SCAN+rVV10", "starting_structure": "a calculated one from the Alexandria database"}, "values": {"sites": {"Sb": {"isomer_shift_mm_per_s": -6.72, "quadrupole_coupling_mm_per_s": 4.53, "Vzz_1e21_V_per_m2": -10.3, "asymmetry": 0, "Vzz_axis": "along c (towards a neighbouring I)"}}}, "ground_state": {"method": "r²SCAN+rVV10", "program": "dft", "energy_above_hull_meV_per_atom": 43, "magnetic_order": "none"}, "notes_on_the_results": {"notes": ["By Löwdin's projections, Sb's valence shell holds 1.92 s and 2.49 p electrons, of which the p orbital along the axis of Vzz holds 0.84 electrons, and the two across it 0.82 each on average. These counts move charge from anions to cations, so they compare only between sites with like neighbours, and to about 0.03 electron. In our tests an imbalance of under 0.2 electron followed the gradient poorly. In a few test crystals an s electron was worth about −19 mm/s of shift, and a p electron +1."]}, "run_times": {"this_property": ["r²SCAN+rVV10 single point with electric field gradients (8 atoms, 5×5×5 k-mesh): 29 s on 4 vCPUs (Intel Xeon).", "r²SCAN+rVV10 single point (8 atoms, 5×5×5 k-mesh): 35 s on 4 vCPUs (Intel Xeon).", "Together these used 4.3 vCPU-minutes."]}}